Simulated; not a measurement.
{"material": "amorphous Hf₀.₇Si₀.₃O₂ on 4H-SiC", "family": "amorphous insulators on GaN and silicon carbide", "design": {"channel": "4H-SiC", "host": "Hf", "guest": "Si", "share": 0.3, "nitrogen": 0}, "what": "one periodic stack of amorphous Hf₀.₇Si₀.₃O₂ and 4H-SiC(0001), with two interfaces", "formula": "Hf23C120H24O78Si130", "method": "Quenched from the melt with the learned potential PET-MAD, and partly relaxed in r²SCAN with the channel's inner planes held. The barriers use this stack's line-up, HSE06 edges for the channel, and dielectric-dependent PBE0 edges for the vibrating glass. The channel is two mirrored halves, whose backs are capped with hydrogen and face each other across a gap.", "check_against_measurements": {"summary": "Barriers for holes were compared with 18 photoemission values from three groups, mostly of simple oxides on GaN. A change of insulator within one group's values was 0.63 eV off, against 1.03 eV for predicting no change, but among the metal oxides alone it was hardly better than predicting no change. Barriers for electrons failed the same check (1.6 eV off, no better than no change), and oxynitrides, the interface's own dipole and the other properties are unchecked.", "properties": {"barrier for holes": {"bar": "missed, with an error in a change of 0.63 eV, where 0.5 was allowed and predicting no change gives 1.03", "least_change_taken_as_resolved": "0.65 eV"}}, "failed": {"barrier for electrons": "an error in a change of 1.63 eV, against a bar of 0.50 and 1.60 for predicting no change"}}, "known_limit": "Against 12 measured cases on GaN and SiC, ten of this method's conduction edges were within about 0.8 eV, as often high as low. MgO's was about 3 eV too low, and that of an oxide of Al and Ti 1.5 eV too high. So a change in the barrier for electrons between insulators was no better than predicting none.", "caveats": ["By our own rule, a cell is partly crystallised if its cations' strongest Bragg peak is over half a perfect crystal's. Glassy ones have 0.15 to 0.4 of it, and some lie between.", "The hybrid's gaps of these glasses can miss those of real films by about 2 eV either way. Silica's is 9.9 eV against a measured 8.9 (Afanas'ev and Stesmans, 2000), and MgO's barriers on GaN are 2.3 eV for holes and 0.1 for electrons, against a measured 1.2 and 2.8 (Supardan and colleagues, 2019)."], "against_photoemission": "This very pair wasn't compared. In the check's HfO₂ on 4H-SiC, the insulator's conduction edge over the channel's valence edge is 0.23 eV above one group's measured value, and the barrier for holes is 0.57 eV above one group's measured value. This design may miss by another amount.", "quench_ps": 13.8, "partly_crystallised": false, "strongest_bragg_peak_of_the_cations": 0.295, "barriers_ev": {"electrons": 1.304, "holes": 2.46}, "r2scan_gap_at_one_k_point_ev": 3.018, "largest_force_left_ev_angstrom": 0.094, "structure_from_learned_potential": {"lattice_angstrom": [[9.228, 5.328, 0.0], [-9.228, 5.328, 0.0], [0.0, 0.0, 45.071]], "sites_fractional": [["Si", 0.9928, 0.4963, 0.6085], ["Si", 0.1698, 0.8377, 0.6082], ["Si", 0.9947, 0.9988, 0.6098], ["Si", 0.1579, 0.3331, 0.6109], ["Si", 0.3314, 0.6675, 0.6074], ["Si", 0.334, 0.1651, 0.6102], ["Si", 0.4988, 0.5007, 0.6066], ["Si", 0.6623, 0.8339, 0.607], ["Si", 0.4996, 0.0032, 0.6076], ["Si", 0.6644, 0.338, 0.6069], ["Si", 0.8372, 0.6672, 0.6088], ["Si", 0.8272, 0.1666, 0.6069], ["C", 0.1626, 0.6647, 0.5955], ["C", 0.3326, 0.0011, 0.5934], ["C", 0.1643, 0.1672, 0.597], ["C", 0.3292, 0.4984, 0.5949], ["C", 0.4967, 0.834, 0.5933], ["C", 0.4961, 0.3341, 0.5938], ["C", 0.6692, 0.6679, 0.5945], ["C", 0.8301, 0.9994, 0.5943], ["C", 0.6642, 0.1703, 0.5931], ["C", 0.833, 0.5022, 0.5936], ["C", 0.0001, 0.8349, 0.595], ["C", 0.9964, 0.334, 0.594], ["Si", 0.1659, 0.6661, 0.5526], ["Si", 0.3331, 0.0004, 0.5522], ["Si", 0.1663, 0.1668, 0.5536], ["Si", 0.332, 0.4989, 0.5525], ["Si", 0.4993, 0.8336, 0.5519], ["Si", 0.4988, 0.333, 0.5521], ["Si", 0.6677, 0.6668, 0.5522], ["Si", 0.8329, 0.9998, 0.5523], ["Si", 0.6661, 0.1674, 0.5519], ["Si", 0.8335, 0.5004, 0.5519], ["Si", 0.0, 0.8339, 0.5526], ["Si", 0.9997, 0.3338, 0.5523], ["C", 0.1667, 0.5, 0.5383], ["C", 0.3333, 0.8333, 0.5383], ["C", 0.1667, 1.0, 0.5383], ["C", 0.3333, 0.3333, 0.5383], ["C", 0.5, 0.6667, 0.5383], ["C", 0.5, 0.1667, 0.5383], ["C", 0.6667, 0.5, 0.5383], ["C", 0.8333, 0.8333, 0.5383], ["C", 0.6667, 1.0, 0.5383], ["C", 0.8333, 0.3333, 0.5383], ["C", 0.0, 0.6667, 0.5383], ["C", 0.0, 0.1667, 0.5383], ["Si", 0.1667, 0.5, 0.4963], ["Si", 0.3333, 0.8333, 0.4963], ["Si", 0.1667, 1.0, 0.4963], ["Si", 0.3333, 0.3333, 0.4963], ["Si", 0.5, 0.6667, 0.4963], ["Si", 0.5, 0.1667, 0.4963], ["Si", 0.6667, 0.5, 0.4963], ["Si", 0.8333, 0.8333, 0.4963], ["Si", 0.6667, 1.0, 0.4963], ["Si", 0.8333, 0.3333, 0.4963], ["Si", 0.0, 0.6667, 0.4963], ["Si", 0.0, 0.1667, 0.4963], ["C", 0.1667, 0.6667, 0.4823], ["C", 0.3333, 0.0, 0.4823], ["C", 0.1667, 0.1667, 0.4823], ["C", 0.3333, 0.5, 0.4823], ["C", 0.5, 0.8333, 0.4823], ["C", 0.5, 0.3333, 0.4823], ["C", 0.6667, 0.6667, 0.4823], ["C", 0.8333, 0.0, 0.4823], ["C", 0.6667, 0.1667, 0.4823], ["C", 0.8333, 0.5, 0.4823], ["C", 0.0, 0.8333, 0.4823], ["C", 0.0, 0.3333, 0.4823], ["Si", 0.1667, 0.6667, 0.4404], ["Si", 0.3333, 0.0, 0.4404], ["Si", 0.1667, 0.1667, 0.4404], ["Si", 0.3333, 0.5, 0.4404], ["Si", 0.5, 0.8333, 0.4404], ["Si", 0.5, 0.3333, 0.4404], ["Si", 0.6667, 0.6667, 0.4404], ["Si", 0.8333, 0.0, 0.4404], ["Si", 0.6667, 0.1667, 0.4404], ["Si", 0.8333, 0.5, 0.4404], ["Si", 0.0, 0.8333, 0.4404], ["Si", 0.0, 0.3333, 0.4404], ["C", 1.0, 0.5, 0.4266], ["C", 0.1667, 0.8333, 0.4266], ["C", 0.0, 0.0, 0.4266], ["C", 0.1667, 0.3333, 0.4266], ["C", 0.3333, 0.6667, 0.4266], ["C", 0.3333, 0.1667, 0.4266], ["C", 0.5, 0.5, 0.4266], ["C", 0.6667, 0.8333, 0.4266], ["C", 0.5, 1.0, 0.4266], ["C", 0.6667, 0.3333, 0.4266], ["C", 0.8333, 0.6667, 0.4266], ["C", 0.8333, 0.1667, 0.4266], ["Si", 1.0, 0.5, 0.3846], ["Si", 0.1667, 0.8333, 0.3846], ["Si", 0.0, 0.0, 0.3846], ["Si", 0.1667, 0.3333, 0.3846], ["Si", 0.3333, 0.6667, 0.3846], ["Si", 0.3333, 0.1667, 0.3846], ["Si", 0.5, 0.5, 0.3846], ["Si", 0.6667, 0.8333, 0.3846], ["Si", 0.5, 1.0, 0.3846], ["Si", 0.6667, 0.3333, 0.3846], ["Si", 0.8333, 0.6667, 0.3846], ["Si", 0.8333, 0.1667, 0.3846], ["C", 0.1667, 0.6667, 0.3706], ["C", 0.3333, 0.0, 0.3706], ["C", 0.1667, 0.1667, 0.3706], ["C", 0.3333, 0.5, 0.3706], ["C", 0.5, 0.8333, 0.3706], ["C", 0.5, 0.3333, 0.3706], ["C", 0.6667, 0.6667, 0.3706], ["C", 0.8333, 0.0, 0.3706], ["C", 0.6667, 0.1667, 0.3706], ["C", 0.8333, 0.5, 0.3706], ["C", 0.0, 0.8333, 0.3706], ["C", 0.0, 0.3333, 0.3706], ["H", 0.1667, 0.6667, 0.3468], ["H", 0.3333, 0.0, 0.3468], ["H", 0.1667, 0.1667, 0.3468], ["H", 0.3333, 0.5, 0.3468], ["H", 0.5, 0.8333, 0.3468], ["H", 0.5, 0.3333, 0.3468], ["H", 0.6667, 0.6667, 0.3468], ["H", 0.8333, 0.0, 0.3468], ["H", 0.6667, 0.1667, 0.3468], ["H", 0.8333, 0.5, 0.3468], ["H", 0.0, 0.8333, 0.3468], ["H", 0.0, 0.3333, 0.3468], ["Si", 0.9933, 0.4936, 0.9992], ["Si", 0.1599, 0.8329, 0.9981], ["Si", 0.9989, 0.0025, 0.0012], ["Si", 0.1667, 0.333, 0.0001], ["Si", 0.3301, 0.6659, 0.9991], ["Si", 0.3293, 0.1664, 0.9993], ["Si", 0.5007, 0.5053, 0.0003], ["Si", 0.6727, 0.8352, 0.0012], ["Si", 0.5013, 0.0014, 1.0], ["Si", 0.6686, 0.3387, 0.9995], ["Si", 0.8306, 0.6665, 0.0011], ["Si", 0.8298, 0.1638, 0.0011], ["C", 0.162, 0.6656, 0.0119], ["C", 0.3307, 0.9987, 0.0127], ["C", 0.1671, 0.1685, 0.0145], ["C", 0.332, 0.5008, 0.0139], ["C", 0.5003, 0.833, 0.0128], ["C", 0.4987, 0.3348, 0.0123], ["C", 0.6652, 0.6666, 0.0152], ["C", 0.8334, 0.0013, 0.0156], ["C", 0.665, 0.1695, 0.0139], ["C", 0.8333, 0.5007, 0.0146], ["C", 0.9982, 0.8341, 0.0139], ["C", 0.9994, 0.3318, 0.0135], ["Si", 0.1655, 0.6666, 0.055], ["Si", 0.3325, 0.9995, 0.0553], ["Si", 0.167, 0.1673, 0.0561], ["Si", 0.3331, 0.5002, 0.0558], ["Si", 0.4999, 0.8331, 0.0554], ["Si", 0.4998, 0.3335, 0.0553], ["Si", 0.6663, 0.6665, 0.0564], ["Si", 0.8334, 0.0002, 0.0566], ["Si", 0.6662, 0.1673, 0.0558], ["Si", 0.8335, 0.4999, 0.056], ["Si", 0.0001, 0.8334, 0.0558], ["Si", 0.0001, 0.3332, 0.0557], ["C", 0.1667, 0.5, 0.0697], ["C", 0.3333, 0.8333, 0.0697], ["C", 0.1667, 1.0, 0.0697], ["C", 0.3333, 0.3333, 0.0697], ["C", 0.5, 0.6667, 0.0697], ["C", 0.5, 0.1667, 0.0697], ["C", 0.6667, 0.5, 0.0697], ["C", 0.8333, 0.8333, 0.0697], ["C", 0.6667, 1.0, 0.0697], ["C", 0.8333, 0.3333, 0.0697], ["C", 0.0, 0.6667, 0.0697], ["C", 0.0, 0.1667, 0.0697], ["Si", 0.1667, 0.5, 0.1117], ["Si", 0.3333, 0.8333, 0.1117], ["Si", 0.1667, 1.0, 0.1117], ["Si", 0.3333, 0.3333, 0.1117], ["Si", 0.5, 0.6667, 0.1117], ["Si", 0.5, 0.1667, 0.1117], ["Si", 0.6667, 0.5, 0.1117], ["Si", 0.8333, 0.8333, 0.1117], ["Si", 0.6667, 1.0, 0.1117], ["Si", 0.8333, 0.3333, 0.1117], ["Si", 0.0, 0.6667, 0.1117], ["Si", 0.0, 0.1667, 0.1117], ["C", 0.1667, 0.6667, 0.1257], ["C", 0.3333, 0.0, 0.1257], ["C", 0.1667, 0.1667, 0.1257], ["C", 0.3333, 0.5, 0.1257], ["C", 0.5, 0.8333, 0.1257], ["C", 0.5, 0.3333, 0.1257], ["C", 0.6667, 0.6667, 0.1257], ["C", 0.8333, 0.0, 0.1257], ["C", 0.6667, 0.1667, 0.1257], ["C", 0.8333, 0.5, 0.1257], ["C", 0.0, 0.8333, 0.1257], ["C", 0.0, 0.3333, 0.1257], ["Si", 0.1667, 0.6667, 0.1676], ["Si", 0.3333, 0.0, 0.1676], ["Si", 0.1667, 0.1667, 0.1676], ["Si", 0.3333, 0.5, 0.1676], ["Si", 0.5, 0.8333, 0.1676], ["Si", 0.5, 0.3333, 0.1676], ["Si", 0.6667, 0.6667, 0.1676], ["Si", 0.8333, 0.0, 0.1676], ["Si", 0.6667, 0.1667, 0.1676], ["Si", 0.8333, 0.5, 0.1676], ["Si", 0.0, 0.8333, 0.1676], ["Si", 0.0, 0.3333, 0.1676], ["C", 1.0, 0.5, 0.1814], ["C", 0.1667, 0.8333, 0.1814], ["C", 0.0, 0.0, 0.1814], ["C", 0.1667, 0.3333, 0.1814], ["C", 0.3333, 0.6667, 0.1814], ["C", 0.3333, 0.1667, 0.1814], ["C", 0.5, 0.5, 0.1814], ["C", 0.6667, 0.8333, 0.1814], ["C", 0.5, 1.0, 0.1814], ["C", 0.6667, 0.3333, 0.1814], ["C", 0.8333, 0.6667, 0.1814], ["C", 0.8333, 0.1667, 0.1814], ["Si", 1.0, 0.5, 0.2235], ["Si", 0.1667, 0.8333, 0.2235], ["Si", 0.0, 0.0, 0.2235], ["Si", 0.1667, 0.3333, 0.2235], ["Si", 0.3333, 0.6667, 0.2235], ["Si", 0.3333, 0.1667, 0.2235], ["Si", 0.5, 0.5, 0.2235], ["Si", 0.6667, 0.8333, 0.2235], ["Si", 0.5, 1.0, 0.2235], ["Si", 0.6667, 0.3333, 0.2235], ["Si", 0.8333, 0.6667, 0.2235], ["Si", 0.8333, 0.1667, 0.2235], ["C", 0.1667, 0.6667, 0.2375], ["C", 0.3333, 0.0, 0.2375], ["C", 0.1667, 0.1667, 0.2375], ["C", 0.3333, 0.5, 0.2375], ["C", 0.5, 0.8333, 0.2375], ["C", 0.5, 0.3333, 0.2375], ["C", 0.6667, 0.6667, 0.2375], ["C", 0.8333, 0.0, 0.2375], ["C", 0.6667, 0.1667, 0.2375], ["C", 0.8333, 0.5, 0.2375], ["C", 0.0, 0.8333, 0.2375], ["C", 0.0, 0.3333, 0.2375], ["H", 0.1667, 0.6667, 0.2612], ["H", 0.3333, 0.0, 0.2612], ["H", 0.1667, 0.1667, 0.2612], ["H", 0.3333, 0.5, 0.2612], ["H", 0.5, 0.8333, 0.2612], ["H", 0.5, 0.3333, 0.2612], ["H", 0.6667, 0.6667, 0.2612], ["H", 0.8333, 0.0, 0.2612], ["H", 0.6667, 0.1667, 0.2612], ["H", 0.8333, 0.5, 0.2612], ["H", 0.0, 0.8333, 0.2612], ["H", 0.0, 0.3333, 0.2612], ["O", 0.3152, 0.1556, 0.9626], ["O", 0.081, 0.8036, 0.8715], ["O", 0.9335, 0.4563, 0.7653], ["Hf", 0.3238, 0.4852, 0.7956], ["Si", 0.9363, 0.7914, 0.7654], ["Si", 0.9612, 0.9801, 0.6817], ["O", 0.4741, 0.5432, 0.8341], ["O", 0.0834, 0.7023, 0.8142], ["Hf", 0.406, 0.4375, 0.8756], ["Hf", 0.0446, 0.4933, 0.8038], ["Si", 0.9182, 0.5791, 0.6686], ["O", 0.0388, 0.7428, 0.7491], ["O", 0.9667, 0.4644, 0.9629], ["O", 0.2857, 0.8313, 0.9128], ["O", 0.5074, 0.6433, 0.6907], ["O", 0.6807, 0.0952, 0.8182], ["O", 0.5898, 0.7884, 0.9185], ["O", 0.3483, 0.6678, 0.6443], ["O", 0.3387, 0.5845, 0.8948], ["Hf", 0.413, 0.1862, 0.7887], ["Hf", 0.075, 0.1349, 0.8093], ["O", 0.2746, 0.6239, 0.8198], ["O", 0.4199, 0.0221, 0.6991], ["Hf", 0.694, 0.9857, 0.7842], ["Hf", 0.4475, 0.8057, 0.8893], ["Hf", 0.9547, 0.2805, 0.6744], ["O", 0.822, 0.1671, 0.6424], ["O", 0.3186, 0.6481, 0.9629], ["O", 0.7992, 0.8469, 0.6919], ["O", 0.8131, 0.1479, 0.9655], ["O", 0.934, 0.1016, 0.9133], ["O", 0.6393, 0.7918, 0.8018], ["Hf", 0.2743, 0.0381, 0.8664], ["Si", 0.8276, 0.4206, 0.9408], ["Hf", 0.116, 0.1459, 0.9322], ["O", 0.1289, 0.3374, 0.6465], ["O", 0.5656, 0.7952, 0.8568], ["O", 0.6158, 0.0236, 0.9016], ["Hf", 0.5387, 0.1828, 0.6696], ["O", 0.1796, 0.3353, 0.9628], ["Hf", 0.3403, 0.5096, 0.9373], ["O", 0.0046, 0.0172, 0.9657], ["O", 0.4619, 0.1433, 0.9038], ["O", 0.1798, 0.8409, 0.644], ["O", 0.6407, 0.3873, 0.7502], ["O", 0.1219, 0.3465, 0.816], ["O", 0.3498, 0.2452, 0.8588], ["O", 0.87, 0.3806, 0.8271], ["O", 0.2871, 0.7752, 0.7218], ["O", 0.268, 0.2563, 0.7891], ["O", 0.1808, 0.017, 0.9105], ["Hf", 0.4643, 0.9529, 0.7381], ["O", 0.0879, 0.956, 0.6953], ["O", 0.8799, 0.8108, 0.9136], ["O", 0.6749, 0.1295, 0.7532], ["O", 0.9717, 0.1271, 0.6939], ["O", 0.5071, 0.5287, 0.6438], ["O", 0.3766, 0.9083, 0.8577], ["O", 0.502, 0.0029, 0.9633], ["Hf", 0.0403, 0.7707, 0.9154], ["O", 0.1556, 0.842, 0.961], ["O", 0.818, 0.6602, 0.9656], ["O", 0.0103, 0.9024, 0.7938], ["O", 0.6625, 0.357, 0.6427], ["Si", 0.6477, 0.536, 0.7599], ["Hf", 0.9724, 0.7993, 0.8346], ["O", 0.6361, 0.8137, 0.6431], ["O", 0.9061, 0.0936, 0.7875], ["O", 0.4504, 0.8861, 0.7824], ["Si", 0.4936, 0.6748, 0.657], ["Si", 0.7036, 0.2502, 0.8285], ["O", 0.9747, 0.9832, 0.6457], ["O", 0.0587, 0.6674, 0.6901], ["O", 0.4942, 0.3227, 0.6943], ["O", 0.5598, 0.5188, 0.9049], ["Hf", 0.6966, 0.6804, 0.9331], ["O", 0.627, 0.8722, 0.7377], ["O", 0.7279, 0.2245, 0.6932], ["O", 0.8512, 0.6567, 0.6463], ["O", 0.3015, 0.0237, 0.818], ["O", 0.7936, 0.5061, 0.6939], ["O", 0.9874, 0.4101, 0.7119], ["O", 0.7627, 0.2838, 0.9174], ["O", 0.3798, 0.0652, 0.7553], ["Hf", 0.2142, 0.8793, 0.6863], ["O", 0.5052, 0.5262, 0.9632], ["O", 0.2072, 0.5366, 0.7665], ["O", 0.4973, 0.5014, 0.7745], ["O", 0.2615, 0.3283, 0.9098], ["Hf", 0.1009, 0.5989, 0.735], ["O", 0.7651, 0.7161, 0.843], ["Si", 0.7268, 0.8093, 0.7248], ["Hf", 0.349, 0.0065, 0.9386], ["Hf", 0.3147, 0.8286, 0.8166], ["O", 0.5977, 0.2881, 0.8098], ["O", 0.3573, 0.162, 0.6454], ["Hf", 0.7482, 0.0056, 0.9331], ["O", 0.794, 0.6433, 0.7788], ["O", 0.9683, 0.4859, 0.6464], ["O", 0.5092, 0.0162, 0.6431], ["O", 0.8899, 0.5607, 0.9191], ["O", 0.6856, 0.3605, 0.9631], ["O", 0.0727, 0.0164, 0.8457], ["O", 0.7031, 0.8421, 0.9654], ["Hf", 0.6091, 0.5154, 0.6849], ["Hf", 0.7753, 0.3223, 0.7332], ["O", 0.8685, 0.8726, 0.7465], ["Si", 0.6277, 0.1814, 0.8959], ["Si", 0.6167, 0.7155, 0.8336], ["O", 0.6638, 0.628, 0.7284], ["O", 0.6555, 0.239, 0.863]]}, "structure_after_r2scan": {"lattice_angstrom": [[9.228, 5.328, 0.0], [-9.228, 5.328, 0.0], [0.0, 0.0, 45.071]], "sites_fractional": [["Si", 0.9963, 0.4954, 0.608], ["Si", 0.1719, 0.8358, 0.6079], ["Si", 0.9976, 0.9968, 0.6095], ["Si", 0.1616, 0.3316, 0.6103], ["Si", 0.335, 0.6665, 0.6079], ["Si", 0.3373, 0.1636, 0.6103], ["Si", 0.5011, 0.4996, 0.6063], ["Si", 0.6652, 0.8326, 0.607], ["Si", 0.5016, 0.0013, 0.6077], ["Si", 0.6668, 0.3375, 0.6071], ["Si", 0.8398, 0.6658, 0.6086], ["Si", 0.8301, 0.1653, 0.6068], ["C", 0.1659, 0.6638, 0.5955], ["C", 0.3346, 0.9996, 0.5935], ["C", 0.167, 0.1655, 0.597], ["C", 0.3316, 0.4977, 0.5947], ["C", 0.4994, 0.833, 0.5935], ["C", 0.4984, 0.3331, 0.5939], ["C", 0.6716, 0.6667, 0.5944], ["C", 0.8327, 0.9983, 0.5944], ["C", 0.6663, 0.1693, 0.5935], ["C", 0.8352, 0.5008, 0.5936], ["C", 0.0022, 0.8334, 0.5949], ["C", 0.9989, 0.3326, 0.5939], ["Si", 0.1667, 0.6659, 0.5526], ["Si", 0.3335, 0.0002, 0.5523], ["Si", 0.1669, 0.1664, 0.5535], ["Si", 0.3323, 0.4989, 0.5525], ["Si", 0.4996, 0.8335, 0.552], ["Si", 0.499, 0.3327, 0.5522], ["Si", 0.6684, 0.6668, 0.5522], ["Si", 0.8332, 0.9995, 0.5523], ["Si", 0.6664, 0.1673, 0.552], ["Si", 0.8337, 0.5001, 0.5519], ["Si", 0.0003, 0.8335, 0.5526], ["Si", 0.9999, 0.3335, 0.5522], ["C", 0.1667, 0.5, 0.5383], ["C", 0.3333, 0.8333, 0.5383], ["C", 0.1667, 1.0, 0.5383], ["C", 0.3333, 0.3333, 0.5383], ["C", 0.5, 0.6667, 0.5383], ["C", 0.5, 0.1667, 0.5383], ["C", 0.6667, 0.5, 0.5383], ["C", 0.8333, 0.8333, 0.5383], ["C", 0.6667, 1.0, 0.5383], ["C", 0.8333, 0.3333, 0.5383], ["C", 0.0, 0.6667, 0.5383], ["C", 0.0, 0.1667, 0.5383], ["Si", 0.1667, 0.5, 0.4963], ["Si", 0.3333, 0.8333, 0.4963], ["Si", 0.1667, 1.0, 0.4963], ["Si", 0.3333, 0.3333, 0.4963], ["Si", 0.5, 0.6667, 0.4963], ["Si", 0.5, 0.1667, 0.4963], ["Si", 0.6667, 0.5, 0.4963], ["Si", 0.8333, 0.8333, 0.4963], ["Si", 0.6667, 1.0, 0.4963], ["Si", 0.8333, 0.3333, 0.4963], ["Si", 0.0, 0.6667, 0.4963], ["Si", 0.0, 0.1667, 0.4963], ["C", 0.1667, 0.6667, 0.4823], ["C", 0.3333, 0.0, 0.4823], ["C", 0.1667, 0.1667, 0.4823], ["C", 0.3333, 0.5, 0.4823], ["C", 0.5, 0.8333, 0.4823], ["C", 0.5, 0.3333, 0.4823], ["C", 0.6667, 0.6667, 0.4823], ["C", 0.8333, 0.0, 0.4823], ["C", 0.6667, 0.1667, 0.4823], ["C", 0.8333, 0.5, 0.4823], ["C", 0.0, 0.8333, 0.4823], ["C", 0.0, 0.3333, 0.4823], ["Si", 0.1667, 0.6667, 0.4404], ["Si", 0.3333, 0.0, 0.4404], ["Si", 0.1667, 0.1667, 0.4404], ["Si", 0.3333, 0.5, 0.4404], ["Si", 0.5, 0.8333, 0.4404], ["Si", 0.5, 0.3333, 0.4404], ["Si", 0.6667, 0.6667, 0.4404], ["Si", 0.8333, 0.0, 0.4404], ["Si", 0.6667, 0.1667, 0.4404], ["Si", 0.8333, 0.5, 0.4404], ["Si", 0.0, 0.8333, 0.4404], ["Si", 0.0, 0.3333, 0.4404], ["C", 1.0, 0.5, 0.4266], ["C", 0.1667, 0.8333, 0.4266], ["C", 0.0, 0.0, 0.4266], ["C", 0.1667, 0.3333, 0.4266], ["C", 0.3333, 0.6667, 0.4266], ["C", 0.3333, 0.1667, 0.4266], ["C", 0.5, 0.5, 0.4266], ["C", 0.6667, 0.8333, 0.4266], ["C", 0.5, 1.0, 0.4266], ["C", 0.6667, 0.3333, 0.4266], ["C", 0.8333, 0.6667, 0.4266], ["C", 0.8333, 0.1667, 0.4266], ["Si", 1.0, 0.5, 0.3846], ["Si", 0.1667, 0.8333, 0.3846], ["Si", 0.0, 0.0, 0.3846], ["Si", 0.1667, 0.3333, 0.3846], ["Si", 0.3333, 0.6667, 0.3846], ["Si", 0.3333, 0.1667, 0.3846], ["Si", 0.5, 0.5, 0.3846], ["Si", 0.6667, 0.8333, 0.3846], ["Si", 0.5, 1.0, 0.3846], ["Si", 0.6667, 0.3333, 0.3846], ["Si", 0.8333, 0.6667, 0.3846], ["Si", 0.8333, 0.1667, 0.3846], ["C", 0.1667, 0.6667, 0.3706], ["C", 0.3333, 0.0, 0.3706], ["C", 0.1667, 0.1667, 0.3706], ["C", 0.3333, 0.5, 0.3706], ["C", 0.5, 0.8333, 0.3706], ["C", 0.5, 0.3333, 0.3706], ["C", 0.6667, 0.6667, 0.3706], ["C", 0.8333, 0.0, 0.3706], ["C", 0.6667, 0.1667, 0.3706], ["C", 0.8333, 0.5, 0.3706], ["C", 0.0, 0.8333, 0.3706], ["C", 0.0, 0.3333, 0.3706], ["H", 0.1667, 0.6667, 0.3468], ["H", 0.3333, 0.0, 0.3468], ["H", 0.1667, 0.1667, 0.3468], ["H", 0.3333, 0.5, 0.3468], ["H", 0.5, 0.8333, 0.3468], ["H", 0.5, 0.3333, 0.3468], ["H", 0.6667, 0.6667, 0.3468], ["H", 0.8333, 0.0, 0.3468], ["H", 0.6667, 0.1667, 0.3468], ["H", 0.8333, 0.5, 0.3468], ["H", 0.0, 0.8333, 0.3468], ["H", 0.0, 0.3333, 0.3468], ["Si", 0.9935, 0.4945, 0.9989], ["Si", 0.161, 0.8322, 0.9983], ["Si", 0.9983, 0.0025, 0.0004], ["Si", 0.1689, 0.335, 0.9999], ["Si", 0.3291, 0.6657, 0.0001], ["Si", 0.331, 0.164, 0.9995], ["Si", 0.4994, 0.5032, 0.0002], ["Si", 0.6715, 0.8332, 0.0006], ["Si", 0.5024, 0.001, 0.0007], ["Si", 0.6687, 0.3385, 0.9995], ["Si", 0.833, 0.6682, 0.0012], ["Si", 0.8312, 0.1627, 1.0], ["C", 0.161, 0.6653, 0.0124], ["C", 0.3312, 0.9974, 0.0132], ["C", 0.1672, 0.1678, 0.0138], ["C", 0.3331, 0.5011, 0.0142], ["C", 0.5007, 0.8324, 0.0131], ["C", 0.4987, 0.3336, 0.0123], ["C", 0.6654, 0.6651, 0.0148], ["C", 0.8332, 0.0002, 0.0152], ["C", 0.6676, 0.1702, 0.0135], ["C", 0.8335, 0.5011, 0.0144], ["C", 0.9998, 0.8359, 0.0137], ["C", 0.9998, 0.332, 0.0129], ["Si", 0.165, 0.6664, 0.0552], ["Si", 0.3323, 0.999, 0.0555], ["Si", 0.1667, 0.1669, 0.0557], ["Si", 0.3334, 0.5001, 0.0559], ["Si", 0.5003, 0.8329, 0.0555], ["Si", 0.4998, 0.3333, 0.0553], ["Si", 0.6661, 0.6662, 0.0562], ["Si", 0.8334, 0.0, 0.0563], ["Si", 0.6671, 0.1677, 0.0556], ["Si", 0.8335, 0.5, 0.0559], ["Si", 0.0003, 0.834, 0.0557], ["Si", 1.0, 0.333, 0.0554], ["C", 0.1667, 0.5, 0.0697], ["C", 0.3333, 0.8333, 0.0697], ["C", 0.1667, 1.0, 0.0697], ["C", 0.3333, 0.3333, 0.0697], ["C", 0.5, 0.6667, 0.0697], ["C", 0.5, 0.1667, 0.0697], ["C", 0.6667, 0.5, 0.0697], ["C", 0.8333, 0.8333, 0.0697], ["C", 0.6667, 1.0, 0.0697], ["C", 0.8333, 0.3333, 0.0697], ["C", 0.0, 0.6667, 0.0697], ["C", 0.0, 0.1667, 0.0697], ["Si", 0.1667, 0.5, 0.1117], ["Si", 0.3333, 0.8333, 0.1117], ["Si", 0.1667, 1.0, 0.1117], ["Si", 0.3333, 0.3333, 0.1117], ["Si", 0.5, 0.6667, 0.1117], ["Si", 0.5, 0.1667, 0.1117], ["Si", 0.6667, 0.5, 0.1117], ["Si", 0.8333, 0.8333, 0.1117], ["Si", 0.6667, 1.0, 0.1117], ["Si", 0.8333, 0.3333, 0.1117], ["Si", 0.0, 0.6667, 0.1117], ["Si", 0.0, 0.1667, 0.1117], ["C", 0.1667, 0.6667, 0.1257], ["C", 0.3333, 0.0, 0.1257], ["C", 0.1667, 0.1667, 0.1257], ["C", 0.3333, 0.5, 0.1257], ["C", 0.5, 0.8333, 0.1257], ["C", 0.5, 0.3333, 0.1257], ["C", 0.6667, 0.6667, 0.1257], ["C", 0.8333, 0.0, 0.1257], ["C", 0.6667, 0.1667, 0.1257], ["C", 0.8333, 0.5, 0.1257], ["C", 0.0, 0.8333, 0.1257], ["C", 0.0, 0.3333, 0.1257], ["Si", 0.1667, 0.6667, 0.1676], ["Si", 0.3333, 0.0, 0.1676], ["Si", 0.1667, 0.1667, 0.1676], ["Si", 0.3333, 0.5, 0.1676], ["Si", 0.5, 0.8333, 0.1676], ["Si", 0.5, 0.3333, 0.1676], ["Si", 0.6667, 0.6667, 0.1676], ["Si", 0.8333, 0.0, 0.1676], ["Si", 0.6667, 0.1667, 0.1676], ["Si", 0.8333, 0.5, 0.1676], ["Si", 0.0, 0.8333, 0.1676], ["Si", 0.0, 0.3333, 0.1676], ["C", 1.0, 0.5, 0.1814], ["C", 0.1667, 0.8333, 0.1814], ["C", 0.0, 0.0, 0.1814], ["C", 0.1667, 0.3333, 0.1814], ["C", 0.3333, 0.6667, 0.1814], ["C", 0.3333, 0.1667, 0.1814], ["C", 0.5, 0.5, 0.1814], ["C", 0.6667, 0.8333, 0.1814], ["C", 0.5, 1.0, 0.1814], ["C", 0.6667, 0.3333, 0.1814], ["C", 0.8333, 0.6667, 0.1814], ["C", 0.8333, 0.1667, 0.1814], ["Si", 1.0, 0.5, 0.2235], ["Si", 0.1667, 0.8333, 0.2235], ["Si", 0.0, 0.0, 0.2235], ["Si", 0.1667, 0.3333, 0.2235], ["Si", 0.3333, 0.6667, 0.2235], ["Si", 0.3333, 0.1667, 0.2235], ["Si", 0.5, 0.5, 0.2235], ["Si", 0.6667, 0.8333, 0.2235], ["Si", 0.5, 1.0, 0.2235], ["Si", 0.6667, 0.3333, 0.2235], ["Si", 0.8333, 0.6667, 0.2235], ["Si", 0.8333, 0.1667, 0.2235], ["C", 0.1667, 0.6667, 0.2375], ["C", 0.3333, 0.0, 0.2375], ["C", 0.1667, 0.1667, 0.2375], ["C", 0.3333, 0.5, 0.2375], ["C", 0.5, 0.8333, 0.2375], ["C", 0.5, 0.3333, 0.2375], ["C", 0.6667, 0.6667, 0.2375], ["C", 0.8333, 0.0, 0.2375], ["C", 0.6667, 0.1667, 0.2375], ["C", 0.8333, 0.5, 0.2375], ["C", 0.0, 0.8333, 0.2375], ["C", 0.0, 0.3333, 0.2375], ["H", 0.1667, 0.6667, 0.2612], ["H", 0.3333, 0.0, 0.2612], ["H", 0.1667, 0.1667, 0.2612], ["H", 0.3333, 0.5, 0.2612], ["H", 0.5, 0.8333, 0.2612], ["H", 0.5, 0.3333, 0.2612], ["H", 0.6667, 0.6667, 0.2612], ["H", 0.8333, 0.0, 0.2612], ["H", 0.6667, 0.1667, 0.2612], ["H", 0.8333, 0.5, 0.2612], ["H", 0.0, 0.8333, 0.2612], ["H", 0.0, 0.3333, 0.2612], ["O", 0.3183, 0.1482, 0.9629], ["O", 0.0693, 0.7862, 0.8769], ["O", 0.9581, 0.4507, 0.7655], ["Hf", 0.3409, 0.4742, 0.7949], ["Si", 0.9554, 0.7808, 0.7666], ["Si", 0.9713, 0.9736, 0.6814], ["O", 0.4884, 0.5349, 0.8333], ["O", 0.1003, 0.6934, 0.8167], ["Hf", 0.4209, 0.4361, 0.8755], ["Hf", 0.0656, 0.4852, 0.8043], ["Si", 0.9303, 0.5799, 0.6684], ["O", 0.0636, 0.7375, 0.7507], ["O", 0.9666, 0.4709, 0.9623], ["O", 0.3142, 0.8225, 0.9141], ["O", 0.5229, 0.6414, 0.6908], ["O", 0.6907, 0.0795, 0.8167], ["O", 0.541, 0.7209, 0.9227], ["O", 0.3556, 0.666, 0.6449], ["O", 0.3338, 0.5713, 0.89], ["Hf", 0.4454, 0.2019, 0.7881], ["Hf", 0.0943, 0.1223, 0.8101], ["O", 0.2957, 0.6211, 0.8174], ["O", 0.4299, 0.0214, 0.6998], ["Hf", 0.7109, 0.9722, 0.7834], ["Hf", 0.4605, 0.7958, 0.8893], ["Hf", 0.9657, 0.2756, 0.6735], ["O", 0.8272, 0.1657, 0.6424], ["O", 0.312, 0.6492, 0.9644], ["O", 0.8141, 0.8346, 0.6925], ["O", 0.8222, 0.1424, 0.9642], ["O", 0.9863, 0.1337, 0.9129], ["O", 0.6469, 0.7755, 0.8014], ["Hf", 0.2922, 0.0346, 0.866], ["Si", 0.8256, 0.4238, 0.9407], ["Hf", 0.1578, 0.1661, 0.9345], ["O", 0.1365, 0.335, 0.646], ["O", 0.591, 0.7863, 0.8585], ["O", 0.6526, 0.0103, 0.9052], ["Hf", 0.5461, 0.1805, 0.6698], ["O", 0.1887, 0.3415, 0.9631], ["Hf", 0.3459, 0.5321, 0.9357], ["O", 0.0002, 0.0176, 0.9638], ["O", 0.4811, 0.1216, 0.9031], ["O", 0.181, 0.836, 0.6438], ["O", 0.6641, 0.3739, 0.7503], ["O", 0.1448, 0.3402, 0.816], ["O", 0.3607, 0.2388, 0.8601], ["O", 0.8914, 0.3626, 0.8269], ["O", 0.3055, 0.7714, 0.7212], ["O", 0.2774, 0.2417, 0.7882], ["O", 0.1929, 0.0129, 0.9112], ["Hf", 0.4832, 0.9503, 0.7377], ["O", 0.1019, 0.9533, 0.6943], ["O", 0.859, 0.829, 0.9165], ["O", 0.6999, 0.1186, 0.7524], ["O", 0.977, 0.1189, 0.6934], ["O", 0.5102, 0.5253, 0.6435], ["O", 0.3824, 0.8903, 0.8574], ["O", 0.5035, 0.0041, 0.9647], ["Hf", 0.0184, 0.7822, 0.9197], ["O", 0.155, 0.8386, 0.9607], ["O", 0.8317, 0.6704, 0.9654], ["O", 0.0262, 0.8892, 0.7953], ["O", 0.666, 0.3573, 0.6432], ["Si", 0.6675, 0.5211, 0.7599], ["Hf", 0.9867, 0.7839, 0.8367], ["O", 0.6418, 0.8111, 0.6432], ["O", 0.9221, 0.0787, 0.7896], ["O", 0.4657, 0.8768, 0.7809], ["Si", 0.5011, 0.6717, 0.6574], ["Si", 0.7235, 0.2349, 0.8293], ["O", 0.979, 0.978, 0.6454], ["O", 0.0715, 0.6653, 0.6901], ["O", 0.5066, 0.3237, 0.6944], ["O", 0.5902, 0.5141, 0.8998], ["Hf", 0.6836, 0.651, 0.9339], ["O", 0.6456, 0.8617, 0.7382], ["O", 0.7377, 0.2223, 0.6931], ["O", 0.8566, 0.6534, 0.6464], ["O", 0.3305, 0.029, 0.818], ["O", 0.8073, 0.5049, 0.6938], ["O", 0.0057, 0.4052, 0.7112], ["O", 0.7755, 0.289, 0.9179], ["O", 0.4127, 0.0713, 0.7565], ["Hf", 0.2275, 0.8755, 0.6857], ["O", 0.5022, 0.52, 0.9629], ["O", 0.2292, 0.5263, 0.7652], ["O", 0.515, 0.4627, 0.7767], ["O", 0.3024, 0.3421, 0.913], ["Hf", 0.1225, 0.5927, 0.7347], ["O", 0.7795, 0.7027, 0.8419], ["Si", 0.7428, 0.7961, 0.7255], ["Hf", 0.3555, 0.9919, 0.9379], ["Hf", 0.3318, 0.8262, 0.8154], ["O", 0.6209, 0.2841, 0.8127], ["O", 0.3642, 0.1597, 0.6455], ["Hf", 0.8091, 0.0031, 0.934], ["O", 0.8125, 0.63, 0.7787], ["O", 0.9758, 0.4849, 0.646], ["O", 0.5108, 0.0118, 0.6433], ["O", 0.8691, 0.5666, 0.92], ["O", 0.684, 0.3633, 0.9629], ["O", 0.0936, 0.0033, 0.8466], ["O", 0.7017, 0.8346, 0.965], ["Hf", 0.6241, 0.5123, 0.6829], ["Hf", 0.7983, 0.3119, 0.7333], ["O", 0.8859, 0.8589, 0.747], ["Si", 0.6507, 0.1623, 0.8978], ["Si", 0.6315, 0.7046, 0.8336], ["O", 0.673, 0.6142, 0.7294], ["O", 0.6818, 0.2104, 0.8641]]}, "definitions": "The barrier for holes is the channel's valence edge less the insulator's, and that for electrons is the insulator's conduction edge less the channel's. By our own rule, the glass's valence edge passes over one filled level for every 20 anions, which in oxides usually puts it 0.2 to 0.7 eV under the highest, and with nitrogen can put it further. Its conduction edge passes over up to as many empty levels that are spread over fewer than ten atoms.", "run_times": ["r²SCAN and HSE06 on the channel's crystal (8 atoms): 8 s on 16 vCPUs (Intel Xeon).", "melt, quench and vibrations of the glass with PET-MAD, 6 runs (102 atoms): 1,969 to 2,621 s each on 4 vCPUs (AMD EPYC).", "r²SCAN relaxation of the glass in the DFT code, 6 runs (102 atoms): 174 to 953 s each on 16 vCPUs (AMD EPYC, Intel Xeon).", "levels of the glass in the DFT code, once with HSE06 and twice with dielectric-dependent PBE0, 6 runs (102 atoms): 341 to 704 s each on 16 vCPUs (AMD EPYC, Intel Xeon).", "melt and quench of the insulator on the channel with PET-MAD, 10 runs (279 atoms): 894 to 1,581 s each on 16 vCPUs (AMD EPYC, Intel Xeon).", "r²SCAN relaxation of the stack in the DFT code, 10 runs (375 atoms): 176 to 565 s each on 16 vCPUs (AMD EPYC, Intel Xeon)."]}